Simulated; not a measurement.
{"formula": "Rh4Cu3Sb", "space_group": "I4/mmm", "property": "relaxed structure and formation energy", "method": {"name": "r²SCAN", "program": "dft", "known_error": "On alloys and other crystals with few anions or none in our tests, it missed measured formation enthalpies by 0.05 eV per atom and volumes by 1.5% on average. Its competing phases and elements may have used any of our builds. Put on one zero, their energies agreed within 0.13 meV per atom in nine of ten, but about one magnetic run in fifty ended in another state."}, "notes": ["A learned potential took the relaxation's first steps, and DFT finished it. No distortion of lower symmetry was looked for, except any that an order of spins or orbitals brings, so the crystal may be unstable against one.", "The values with spin–orbit coupling rest on a further run, with no atom moved. All the others leave it out.", "The hull is built from a list of measured and predicted phases of these elements, in the same method. Most of those were relaxed by a learned potential and then loosely by DFT, which in a few left the potential's cell as it was.", "In our tests the cohesive energies of 22 transition metals missed by 0.4 eV per atom on average, and a compound carries its elements' errors in proportion.", "The states at the Fermi level are averaged over about 0.1 eV.", "A label such as Cu1 counts that element's sites, in the structure's order.", "The formation energy is relative to fcc Rh, fcc Cu and rhombohedral Sb.", "Our list of phases has no other structure of this formula, so none was compared."], "values": {"formation_energy_eV_per_atom": -0.119, "energy_above_hull_meV_per_atom": 39, "cohesive_energy_eV_per_atom": 4.62, "band_gap_eV": 0.0, "states_at_fermi_level_per_eV_per_atom": 1.06, "unenhanced_sommerfeld_coefficient_mJ_per_K2_per_mol_of_atoms": 2.5, "density_g_per_cm3": 11.01, "volume_Å3_per_atom": 13.65, "magnetic_order": "none", "formation_energy_with_spin_orbit_eV_per_atom": -0.116, "band_gap_with_spin_orbit_eV": 0.0, "states_at_fermi_level_with_spin_orbit_per_eV_per_atom": 1.08, "dimensions_of_bonding": 3, "is_polar": false, "nearest_neighbours_Å": {"Rh–Cu": 2.55, "Rh–Sb": 2.63}, "neighbours": {"Rh": "6 Cu (2 at 2.55 and 4 at 2.63 Å), 2 Sb at 2.63 Å and 6 Rh (1 at 2.86, 1 at 3.00 and 4 at 3.05 Å)", "Cu1": "8 Rh at 2.63 Å, 2 Cu at 2.86 Å and 4 Sb at 3.05 Å", "Cu2": "8 Rh (4 at 2.55 and 4 at 2.63 Å), 1 Cu at 2.86 Å and 1 Sb at 3.00 Å", "Sb": "8 Rh at 2.63 Å and 6 Cu (2 at 3.00 and 4 at 3.05 Å)"}, "lowest_mixture_of_other_formulas": [{"formula": "Rh3Cu2Sb", "space_group": "P-3m1", "share_of_atoms": 0.75, "formation_energy_eV_per_atom": -0.211, "structure_is_from": "OQMD"}, {"formula": "Cu", "share_of_atoms": 0.125}, {"formula": "Rh", "share_of_atoms": 0.125}], "energy_above_that_mixture_meV_per_atom": 39}, "structure": {"cell": {"a": 4.315, "c": 11.728}, "sites": [["Rh", "8g", 0, 0.5, 0.1279], ["Cu", "2a", 0, 0, 0], ["Cu", "4e", 0, 0, 0.2438], ["Sb", "2b", 0, 0, 0.5]], "relaxed_in": "r²SCAN", "before_relaxation": {"source": "a calculated one from the Alexandria database", "space_group": "I4/mmm", "cell": {"a": 4.368, "c": 11.862}, "sites": [["Rh", "8g", 0, 0.5, 0.1273], ["Cu", "2a", 0, 0, 0], ["Cu", "4e", 0, 0, 0.2439], ["Sb", "2b", 0, 0, 0.5]]}}, "notes_on_the_results": {"notes": ["No lower state came from starting with parallel or opposed spins. The first, coarse run had moments, which died in the relaxation."]}, "run_times": {"relaxation_and_ground_state": ["The learned potential PET-MAD, first guess at the structure, which DFT may not use (8 atoms): 14 s on 4 vCPUs (AMD EPYC).", "r²SCAN single point, 11 runs: from 7 s (8 atoms, 288 k-points, light settings) to 33 s (16 atoms, 144 k-points, spin-polarised, light settings) on 4 vCPUs (AMD EPYC), summing to 2.6 min.", "r²SCAN relaxation, 2 runs (8 atoms, 400 k-points, spin-polarised, 5 steps): 14 to 15 s each on 16 vCPUs (AMD EPYC).", "r²SCAN single point with band energies (8 atoms, 400 k-points, bands at 184 k-points): 15 s on 4 vCPUs (AMD EPYC).", "r²SCAN single point with density of states (8 atoms, 243 k-points, 1,944-point k-mesh for the density of states): 17 s on 4 vCPUs (AMD EPYC).", "r²SCAN+SOC single point with density of states (8 atoms, 243 k-points, 1,944-point k-mesh for the density of states): 19 s on 16 vCPUs (AMD EPYC).", "Together these used 26 vCPU-minutes."]}}